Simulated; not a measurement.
{"material": "amorphous SiO₂/largely crystalline HfO₂ with an oxide layer of 50% Ca and 50% Ce, at 10.9×10¹⁴ cations/cm²", "family": "thinner and thicker dipole layers between amorphous silica and largely crystalline hafnia", "design": {"dopant": "Ca", "codopant": "Ce", "share": 50, "cations": 12}, "added_cations_1e14_per_cm2": {"Ca": 5.44, "Ce": 5.44}, "method": "Learned potentials made this structure. NEP89 quenched the two films, and PET-MAD relaxed them, and then, with every mass set to 25 u, melted the middle of the stack at 5000 K, held it at 3200 K for 4.5 ps, cooled it to 1400 K in 9 ps and then to 100 K, and relaxed it. r²SCAN at 500 eV (PAW, Γ point, dipole correction) then relaxed it for up to 12 steps, towards 0.12 eV/Å. Atoms tagged 0 stayed where the potentials put them, and those tagged 2 moved as one body. The undoped stacks' and crystalline oxides' values were calculated beforehand in the DFT code, with the same PAW files. A threshold shift is the vacuum step of a blank, which is the same stack with a layer of HfO₂, less this stack's. The blank's layer has as many cations as this one. What HSE06 adds to the blank is taken from a blank with eight. No cell was tested for whether bonds still join the silica to the hafnia.", "check_against_measurements": "At this dose the method failed its check. With La, Al and Y, mean shifts from the blank were 0.37 V off, where predicting no shift gives 0.29, though the three came out in the measured order. From the stack with no layer, which wasn't the check's zero, they were 0.20 V off. The measured values were interpolated or scaled from other doses, and the other elements and quantities are unchecked at this one. No measured shift was compared for Ca. No measured shift was compared for Ce.", "limits": "There is no silicon channel, gate metal or fixed charge, and the layer was put at the interface by hand. The potentials have no explicit long-range electrostatics. PET-MAD's energies favour large dipoles more than r²SCAN's do, so it probably exaggerates differences between layers. The slab's free faces can set its gap. The melt's height is fixed by an assumed volume for each oxide, which the added thickness mostly repeats.", "note": "This is one small glass. Its step scatters from glass to glass by 0.6 to 1.2 V, depending on the layer, so only the mean of many is a prediction. A state's shares are as the DFT code divides it among the atoms, and another division would give other shares.", "zero_of_the_shifts": "The blank only adds HfO₂ to HfO₂, which should shift nothing, yet its vacuum step lies 0.41 ± 0.05 V from that of the stack with no layer, for an unknown cause. So the zero of these shifts is unsure by about that much, and those from the blank were mostly more negative than the measured ones.", "threshold_shift_of_all_cells_V": {"mean": -0.842, "standard_error": 0.06, "cells": 122, "mean_from_the_stack_with_no_layer": -0.416}, "r2SCAN": {"vacuum_step_hafnia_less_silica_eV": -0.112, "slab_gap_eV": 1.442, "highest_filled_state_shares": {"Si": 0.01, "O": 0.87, "Hf": 0.01, "Ce": 0.1, "Ca": 0.01}, "lowest_empty_state_shares": {"Si": 0.0, "O": 0.03, "Hf": 0.0, "Ce": 0.97, "Ca": 0.0}, "threshold_shift_V": -2.033, "largest_force_left_eV_per_angstrom": 0.51, "dopants": {"Ca": {"effective_coordination_number": 4.83, "oxygen_bond_angstrom": 2.328, "share_of_its_oxygens_on_Si": 0.64, "share_of_its_oxygens_on_Hf": 0.36}, "Ce": {"effective_coordination_number": 4.82, "oxygen_bond_angstrom": 2.218, "share_of_its_oxygens_on_Si": 0.3, "share_of_its_oxygens_on_Hf": 0.59}}, "Si_O_Si_bridges": 39, "oxygens_on_one_Si": 17, "O_O_bonds": 0}, "structure_from_the_learned_potentials": {"cell_angstrom": [10.5, 10.5, 30.0], "elements": "Si O O Si O O Si O O O O O O O O O O O Si Si O Si O O O O Si Si O O Si O O Si Si O Si O Si Si O O O O Si Si O O O O O O O Si Si O O O Si Si Si O O Si O O O Si O O O Si O Hf Hf O Hf O O O Hf O O Hf O O O O O O Hf Hf Hf O O O O Hf O Hf Hf O O Hf Hf O O Hf O Hf Hf O Hf O Hf O Hf O O O O O Hf O O Hf O O O Hf O O O O O O O O O O O Hf O Hf Ce O Ce O O O O O O O O Ca Ca O O Ce O O Ce Ce O Ca O Ca Ca O O Ca Ce O", "tags": "110110010111001001101111011001000100010100000111100100100011011010001010111222122112212221121211222211121221122221121111221122121121211221221112111111111111111111111111111111", "positions_angstrom": [[6.341, 7.825, 11.588], [3.525, 6.611, 9.698], [6.627, 9.704, 5.263], [10.429, 1.225, 10.961], [7.431, 4.462, 13.358], [6.718, 4.893, 7.457], [4.509, 2.993, 8.17], [5.9, 2.888, 8.984], [7.6, 8.615, 7.555], [0.398, 0.497, 14.408], [7.012, 2.28, 15.038], [6.893, 10.282, 9.625], [5.556, 5.339, 5.12], [1.045, 4.351, 5.78], [4.31, 9.977, 9.785], [8.348, 3.036, 8.12], [1.243, 9.675, 5.394], [7.434, 4.632, 10.071], [3.676, 6.238, 11.291], [0.204, 8.68, 6.17], [5.122, 6.799, 11.893], [5.614, 0.012, 10.698], [9.241, 0.535, 11.767], [0.246, 0.331, 9.621], [4.457, 6.346, 7.239], [10.148, 5.197, 9.318], [1.297, 8.135, 11.923], [7.862, 9.688, 6.34], [9.864, 2.401, 6.083], [9.601, 8.603, 15.278], [4.021, 10.445, 8.28], [7.293, 3.114, 5.672], [2.915, 6.08, 5.147], [10.336, 3.683, 9.167], [3.371, 5.82, 8.302], [4.822, 3.277, 6.59], [7.117, 3.914, 8.701], [9.088, 8.692, 9.702], [1.555, 5.878, 6.036], [6.503, 3.698, 14.439], [3.652, 4.265, 8.72], [3.831, 10.454, 5.159], [1.917, 5.953, 7.617], [3.85, 1.557, 8.369], [6.113, 4.17, 6.118], [1.597, 0.584, 13.306], [6.798, 7.668, 9.976], [6.399, 0.023, 16.728], [5.821, 9.334, 11.816], [1.891, 1.73, 6.012], [5.171, 9.845, 7.298], [3.504, 5.771, 14.617], [8.015, 0.734, 6.828], [0.844, 2.901, 6.517], [10.262, 4.664, 17.122], [9.223, 9.119, 5.662], [2.683, 10.059, 7.444], [0.941, 3.118, 8.13], [0.103, 9.242, 9.338], [7.537, 8.883, 9.162], [2.395, 0.167, 5.957], [2.522, 7.094, 12.062], [1.201, 1.462, 11.949], [8.362, 2.306, 6.649], [7.674, 7.516, 12.421], [4.749, 7.971, 5.24], [0.517, 7.113, 5.779], [4.431, 6.442, 5.625], [1.102, 8.446, 10.314], [0.293, 8.938, 7.777], [10.056, 2.711, 10.381], [5.069, 9.499, 5.699], [4.662, 9.374, 19.155], [6.366, 2.001, 20.769], [8.979, 0.321, 19.575], [3.65, 9.107, 23.061], [4.767, 7.359, 23.35], [6.132, 0.356, 24.822], [1.892, 10.446, 17.597], [3.648, 5.612, 23.061], [4.765, 0.358, 23.347], [5.098, 3.216, 13.773], [8.026, 5.659, 19.402], [7.43, 9.101, 24.45], [3.65, 2.11, 23.059], [2.696, 5.376, 19.094], [8.9, 5.605, 23.062], [6.176, 2.102, 22.864], [8.574, 0.352, 24.872], [7.783, 1.996, 19.18], [8.822, 7.554, 19.689], [2.182, 9.106, 24.454], [1.208, 5.526, 20.563], [3.326, 3.859, 24.874], [0.061, 5.158, 18.772], [5.001, 3.861, 21.26], [8.574, 3.85, 24.871], [4.764, 3.86, 23.347], [8.579, 7.353, 24.878], [7.427, 2.101, 24.448], [3.66, 0.614, 18.59], [8.564, 7.61, 17.653], [2.515, 2.325, 18.999], [2.179, 2.108, 24.45], [7.789, 9.143, 16.378], [0.883, 3.858, 24.823], [8.901, 9.101, 23.061], [1.181, 9.108, 20.83], [4.989, 7.318, 21.067], [10.018, 7.353, 23.353], [10.014, 3.853, 23.348], [0.93, 9.096, 22.87], [7.43, 5.602, 24.45], [10.321, 0.314, 21.231], [6.124, 9.199, 20.729], [3.331, 7.36, 24.88], [1.262, 2.018, 20.662], [7.557, 0.358, 21.069], [5.04, 2.105, 19.206], [5.043, 0.389, 21.286], [6.178, 9.099, 22.866], [6.138, 7.353, 24.824], [3.838, 3.789, 19.615], [2.309, 3.816, 21.026], [6.133, 3.856, 24.822], [2.179, 5.608, 24.453], [10.264, 7.197, 21.147], [0.926, 2.102, 22.866], [2.207, 7.436, 20.51], [8.985, 3.707, 19.607], [6.177, 5.603, 22.865], [9.608, 5.769, 16.144], [0.927, 5.602, 22.868], [10.291, 3.962, 21.166], [10.34, 9.055, 19.31], [3.325, 0.359, 24.872], [8.899, 2.1, 23.058], [2.302, 0.202, 20.388], [0.888, 7.352, 24.829], [0.884, 0.358, 24.823], [7.49, 3.784, 20.982], [6.426, 5.606, 20.801], [7.426, 7.442, 21.085], [10.015, 0.352, 23.348], [3.838, 7.242, 18.852], [6.253, 4.725, 15.709], [7.21, 5.887, 17.174], [7.095, 7.365, 15.453], [5.506, 1.418, 11.354], [8.824, 3.849, 17.521], [7.56, 10.044, 14.488], [2.168, 7.695, 17.371], [9.153, 10.455, 17.383], [7.623, 9.212, 19.302], [4.456, 9.276, 14.773], [7.921, 1.839, 16.92], [1.719, 1.749, 16.212], [3.67, 4.683, 11.607], [3.964, 1.305, 16.698], [9.212, 9.608, 13.415], [2.803, 1.389, 14.011], [5.361, 5.259, 19.095], [0.595, 8.911, 17.02], [5.194, 0.728, 15.017], [1.662, 9.524, 12.72], [8.736, 6.296, 14.147], [5.207, 7.13, 17.196], [3.039, 3.826, 13.564], [5.858, 3.594, 11.576], [10.382, 7.558, 12.473], [0.869, 3.735, 16.476], [8.855, 6.384, 10.678], [4.72, 7.191, 14.995], [10.274, 2.042, 19.341]]}, "structure_after_r2SCAN": {"cell_angstrom": [10.5, 10.5, 30.0], "elements": "Si O O Si O O Si O O O O O O O O O O O Si Si O Si O O O O Si Si O O Si O O Si Si O Si O Si Si O O O O Si Si O O O O O O O Si Si O O O Si Si Si O O Si O O O Si O O O Si O Hf Hf O Hf O O O Hf O O Hf O O O O O O Hf Hf Hf O O O O Hf O Hf Hf O O Hf Hf O O Hf O Hf Hf O Hf O Hf O Hf O O O O O Hf O O Hf O O O Hf O O O O O O O O O O O Hf O Hf Ce O Ce O O O O O O O O Ca Ca O O Ce O O Ce Ce O Ca O Ca Ca O O Ca Ce O", "tags": "110110010111001001101111011001000100010100000111100100100011011010001010111222122112212221121211222211121221122221121111221122121121211221221112111111111111111111111111111111", "positions_angstrom": [[6.216, 7.587, 11.52], [3.465, 6.6, 9.692], [6.627, 9.704, 5.263], [10.23, 1.043, 11.065], [6.823, 3.857, 13.76], [6.718, 4.893, 7.457], [4.509, 2.993, 8.17], [5.905, 2.881, 8.964], [7.6, 8.615, 7.555], [-0.01, -0.121, 14.386], [5.844, 1.816, 15.402], [6.875, 10.161, 9.634], [5.556, 5.339, 5.12], [1.045, 4.351, 5.78], [4.283, 9.905, 9.761], [8.348, 3.036, 8.12], [1.243, 9.675, 5.394], [7.432, 4.6, 10.089], [3.537, 6.073, 11.245], [0.204, 8.68, 6.17], [5.035, 6.531, 11.774], [5.597, -0.14, 10.692], [9.056, 0.272, 11.802], [0.235, 0.185, 9.758], [4.457, 6.346, 7.239], [10.196, 5.062, 9.458], [1.217, 7.986, 11.843], [7.862, 9.688, 6.34], [9.864, 2.401, 6.083], [9.009, 7.81, 15.177], [4.021, 10.445, 8.28], [7.293, 3.114, 5.672], [2.915, 6.08, 5.147], [10.328, 3.554, 9.223], [3.371, 5.82, 8.302], [4.822, 3.277, 6.59], [7.117, 3.914, 8.701], [9.068, 8.57, 9.685], [1.555, 5.878, 6.036], [5.566, 3.166, 14.53], [3.652, 4.265, 8.72], [3.831, 10.454, 5.159], [1.917, 5.953, 7.617], [3.85, 1.557, 8.369], [6.113, 4.17, 6.118], [1.236, 0.233, 13.4], [6.766, 7.537, 9.925], [5.759, -0.839, 16.713], [5.781, 9.127, 11.779], [1.891, 1.73, 6.012], [5.171, 9.845, 7.298], [2.454, 5.137, 14.411], [8.015, 0.734, 6.828], [0.844, 2.901, 6.517], [9.445, 3.84, 17.114], [9.223, 9.119, 5.662], [2.683, 10.059, 7.444], [0.941, 3.118, 8.13], [0.087, 9.128, 9.35], [7.518, 8.777, 9.163], [2.395, 0.167, 5.957], [2.437, 6.954, 12.06], [0.894, 1.355, 12.19], [8.362, 2.306, 6.649], [7.511, 7.186, 12.395], [4.749, 7.971, 5.24], [0.517, 7.113, 5.779], [4.431, 6.442, 5.625], [1.095, 8.235, 10.214], [0.293, 8.938, 7.777], [9.992, 2.534, 10.392], [5.069, 9.499, 5.699], [3.855, 8.377, 19.172], [5.511, 1.083, 20.71], [8.123, -0.599, 19.472], [2.753, 8.159, 23.009], [3.87, 6.41, 23.298], [5.236, -0.593, 24.77], [1.068, 9.351, 17.759], [2.752, 4.664, 23.009], [3.868, -0.591, 23.295], [4.473, 2.79, 13.427], [7.07, 4.751, 19.291], [6.534, 8.153, 24.398], [2.753, 1.161, 23.007], [1.759, 4.443, 19.064], [8.004, 4.656, 23.01], [5.28, 1.153, 22.812], [7.678, -0.597, 24.82], [6.928, 1.082, 19.039], [7.969, 6.59, 19.639], [1.285, 8.157, 24.402], [0.318, 4.613, 20.546], [2.429, 2.911, 24.822], [-0.862, 4.345, 18.766], [4.124, 2.928, 21.224], [7.678, 2.902, 24.819], [3.868, 2.912, 23.295], [7.683, 6.405, 24.826], [6.53, 1.152, 24.396], [2.842, -0.375, 18.839], [7.802, 6.749, 17.574], [1.612, 1.376, 18.973], [1.283, 1.159, 24.397], [7.162, 8.325, 16.264], [-0.013, 2.91, 24.771], [8.005, 8.153, 23.009], [0.293, 8.2, 20.802], [4.107, 6.353, 21.027], [9.122, 6.405, 23.301], [9.118, 2.904, 23.296], [0.034, 8.148, 22.818], [6.533, 4.654, 24.398], [9.418, -0.614, 21.151], [5.315, 8.254, 20.695], [2.434, 6.412, 24.828], [0.337, 1.128, 20.628], [6.68, -0.551, 20.985], [4.149, 1.201, 19.21], [4.15, -0.544, 21.191], [5.281, 8.151, 22.814], [5.241, 6.405, 24.772], [2.922, 2.871, 19.595], [1.418, 2.891, 21.016], [5.237, 2.908, 24.77], [1.282, 4.66, 24.401], [9.385, 6.263, 21.124], [0.03, 1.153, 22.814], [1.309, 6.552, 20.37], [8.076, 2.799, 19.519], [5.281, 4.655, 22.813], [9.011, 5.019, 16.117], [0.031, 4.653, 22.816], [9.396, 3.014, 21.084], [9.512, 8.063, 19.256], [2.429, -0.589, 24.82], [8.002, 1.152, 23.006], [1.428, -0.696, 20.469], [-0.009, 6.404, 24.777], [-0.013, -0.591, 24.771], [6.625, 2.855, 20.905], [5.525, 4.668, 20.745], [6.565, 6.488, 21.044], [9.119, -0.596, 23.296], [3.033, 6.273, 18.864], [4.958, 4.262, 15.619], [6.411, 5.089, 17.023], [6.343, 6.668, 15.347], [5.528, 1.277, 11.302], [7.955, 3.08, 17.409], [7.26, 9.695, 14.616], [1.785, 6.78, 16.957], [8.487, 9.542, 17.371], [6.819, 8.257, 19.284], [3.804, 8.51, 14.714], [7.402, 0.967, 16.675], [1.004, 0.884, 16.489], [3.422, 4.517, 11.477], [3.135, 0.185, 16.902], [8.791, 9.157, 13.404], [2.361, 0.945, 14.282], [4.394, 4.328, 19.083], [-0.087, 7.813, 17.037], [4.409, -0.061, 15.226], [1.629, 9.391, 12.559], [8.09, 5.72, 14.204], [4.63, 6.343, 17.342], [2.438, 3.292, 13.157], [5.673, 3.443, 11.626], [10.267, 7.48, 12.334], [-0.007, 2.78, 16.605], [8.896, 6.348, 10.658], [3.635, 6.413, 15.281], [9.399, 1.148, 19.251]]}, "run_times": ["melt and quench of 2 cells with the learned potential PET-MAD, 64 runs (174 atoms): 2,897 to 6,172 s each on 4 vCPUs (AMD EPYC, Intel Xeon).", "r²SCAN relaxation, 128 runs (174 atoms): 492 to 6,508 s each on 16 vCPUs (AMD EPYC, Intel Xeon).", "HSE06 single point, 3 runs (174 atoms): 1,021 to 1,399 s each on 16 vCPUs (Intel Xeon)."]}